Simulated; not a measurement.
{"formula": "V3Zn", "space_group": "Cmmm", "property": "magnetic ordering temperature, exchange couplings and magnons", "method": {"name": "r²SCAN linear response, with a classical Monte Carlo", "program": "The DFT code and UppASD 6.0.2"}, "notes": ["The spins are turned slightly, with all the electrons free to relax, and the energy is mapped on E = −Σ J e·e over pairs of unit vectors, so a positive J favours parallel spins.", "The response is on a k-mesh of 1,323 points, with 92 empty bands and a smearing of 0.1 eV.", "The model leaves out anisotropy, which can hold a collinear order against a small gain.", "The Curie–Weiss temperature is much rougher than an ordering temperature, and can have the wrong sign where couplings compete.", "A coupling's neighbours are the number of such pairs that an atom of its first site has, on average.", "An element's sites are numbered as they come in the structure."], "caution": "Some of these results are doubtful; see the notes after them.", "values": {"neel_temperature_K": null, "mean_field_temperature_K": null, "curie_weiss_temperature_K": -245, "model_keeps_the_order": false, "magnon_bandwidth_meV": null, "mean_spins_with_what_they_induce_μB": {"V2": 0.51}, "chief_couplings": [{"pair": "V2–V2", "distance_Å": 2.53, "neighbours": 4, "spins": "opposed", "J_meV": -12.1}, {"pair": "V2–V2", "distance_Å": 3.12, "neighbours": 2, "spins": "parallel", "J_meV": -8.0}, {"pair": "V2–V2", "distance_Å": 3.97, "neighbours": 2, "spins": "parallel", "J_meV": -1.4}, {"pair": "V2–V2", "distance_Å": 4.27, "neighbours": 1, "spins": "parallel", "J_meV": 1.6}, {"pair": "V2–V2", "distance_Å": 5.08, "neighbours": 4, "spins": "opposed", "J_meV": 1.2}, {"pair": "V2–V2", "distance_Å": 5.38, "neighbours": 2, "spins": "opposed", "J_meV": -1.1}]}, "structure": {"cell": {"a": 3.118, "b": 3.973, "c": 8.647}, "sites": [["V", "2a", 0, 0, 0], ["V", "4l", 0, 0.5, 0.2466], ["Zn", "2d", 0, 0, 0.5]], "relaxed_in": "r²SCAN", "starting_structure": "a calculated one from the Alexandria database"}, "ground_state": {"method": "r²SCAN", "program": "dft", "energy_above_hull_meV_per_atom": 8, "magnetic_order": "antiferromagnetic", "kind_of_order_is_decided_in_this_method": false}, "notes_on_the_results": {"notes": ["With all its spins parallel, the crystal lies 0.51 meV per spin above this order in r²SCAN, which is far less than in the model. So its spins don't follow the model, and none of these values can be relied on.", "In this calculation it is a metal.", "All of one atom's couplings add up to: V2 +30.8 meV. In such a sum each counts as positive where it favours this order. The model fades them out between 7 and 14 Å, and each sum is of the faded ones, though the chief couplings are given whole. In the model, parallel spins lie 47 meV per spin above this order, with the structure held.", "Cooled in UppASD, the model ends in a spiral or canted state, 5.0 meV per spin below this order. That gain is 24.3% of the cooled state's energy. In that state the V2–V2 pairs at 2.53 Å that are opposed in this order have a mean cosine of −0.71, and the V2–V2 pairs at 3.12 Å that are parallel in this order have a mean cosine of 0.00.", "In a classical Monte Carlo (UppASD) the cooled state orders at 78 K, against 156 K in mean field. Since that state isn't the collinear order that was calculated, neither of its temperatures is given as a value. Couplings from small turns may not hold so far from the calculated order, so they suggest only that turning some spins would lower it. In one direction its order has next to no stiffness, since its layers or chains are hardly coupled or since couplings cancel, and a lone layer or chain of such spins never quite orders. So the Monte Carlo's figure is only an estimate: the temperature at which the order spreads across the finite sample that was simulated, or across one of its layers. Whether and where the real crystal orders would depend on its anisotropy and on quantum fluctuations, which are left out.", "The remaining notes are on the crystal's structure and ground state.", "The magnetic order is undecided, since the lowest states are too close to rank with confidence. DFT often gives a metal weak moments that the real one lacks, so this one's may not be real."]}, "run_times": {"this_property": ["r²SCAN single point (8 atoms, 160 k-points, spin-polarised, light settings): 7 s on 4 vCPUs (AMD EPYC).", "r²SCAN single point with exchange couplings (8 atoms, 1,323 k-points, spin-polarised): 61 min on 16 vCPUs (AMD EPYC).", "UppASD, classical Heisenberg Monte Carlo temperature scan with the model's ground state (4 spins and 880 couplings per cell, supercells of some thousands of spins): 7.1 min on 16 vCPUs (AMD EPYC).", "Together these used 18 vCPU-hours."]}}